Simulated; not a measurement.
{"formula": "CsTl2CuBr5", "space_group": "I4/mcm", "property": "band gap", "method": {"name": "HSE06, without phonons or spin–orbit coupling", "program": "dft", "known_error": "In our tests on 44 magnetic insulators of 3d metals, HSE06 missed the measured gap, mostly an edge of absorption, by 0.7 eV on average, and was usually too wide."}, "notes": ["Whether the gap is direct is judged in the zone of the magnetic cell, which is twice as large as the crystal's primitive cell and folds its bands.", "Spin–orbit coupling, which is left out, may narrow or close this gap.", "In our tests on 202 insulators with thallium, it took 0.15 eV off the gap in the median, and up to 1.0.", "HSE06 with spin–orbit coupling isn't set up here for magnets.", "The remaining notes are on the crystal's structure and ground state.", "r²SCAN binds monovalent Cu in halides too weakly against divalent Cu and the metal, by 0.3 to 0.5 eV for each Cu atom in our tests against measurement. So it makes the real CuCl, CuBr and CuI unstable, and halides with less Cu too stable.", "Without a U, r²SCAN+rVV10 can turn an insulating oxide or halide with moments into a metal.", "r²SCAN+rVV10 can give a metal moments that are too large, or that the real one lacks, and can choose the wrong order."], "caution": "The crystal's structure or ground state is in some doubt; see the notes after the results.", "values": {"band_gap_eV": 0.63, "gap_type": "indirect", "least_direct_gap_eV": 0.67, "band_gap_with_spin_orbit_eV": null, "sizes_of_the_largest_moments_within_atomic_spheres_μB": {"Cu": 0.59}}, "structure": {"cell": {"a": 8.754, "c": 14.857}, "sites": [["Cs", "4a", 0, 0, 0.25], ["Tl", "8h", 0.1628, 0.6628, 0], ["Cu", "4b", 0, 0.5, 0.25], ["Br", "4c", 0, 0, 0], ["Br", "16l", 0.1462, 0.6462, 0.3551]], "relaxed_in": "r²SCAN+rVV10", "starting_structure": "a calculated one from the Alexandria database"}, "ground_state": {"method": "r²SCAN+rVV10", "program": "dft", "energy_above_hull_meV_per_atom": 21, "band_gap_eV": 0.0, "band_gap_with_spin_orbit_eV": 0.0, "magnetic_order": "antiferromagnetic", "kind_of_order_is_decided_in_this_method": false}, "notes_on_the_results": {"notes": ["The structure was relaxed as a metal's, since r²SCAN+rVV10 leaves it no gap.", "The remaining notes are on the crystal's structure and ground state.", "The magnetic order is undecided, since the lowest states are too close to rank with confidence."]}, "run_times": {"this_property": ["HSE06 single point with band energies, 3 runs (36 atoms, 4 k-points, spin-polarised): from 91 s (bands at 4 k-points) to 1.9 min (bands at 6 k-points) on 32 vCPUs (Intel Xeon), summing to 5.0 min.", "PBEsol+U single point (36 atoms, 4 k-points, spin-polarised): 29 s on 4 vCPUs (Intel Xeon).", "HSE06 single point (36 atoms, 4 k-points, spin-polarised): 53 s on 32 vCPUs (Intel Xeon).", "Together these used 3.2 vCPU-hours."]}}